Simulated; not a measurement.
{"formula": "Ca2Pt2Cd", "space_group": "Immm", "property": "orbital make-up of the electronic states", "method": {"name": "r²SCAN, with Löwdin's projections of the states", "program": "our DFT code", "known_error": "In our tests on 61 crystals, our DFT code and VASP agreed within 0.05 eV on a centre and 1 point on a share nine times in ten, but another choice of orbitals often changes a share by 10 to 60% of itself, and typically moves a centre by 0.1 eV, or by 0.3 for an early metal's d and 0.7 for a metal's p."}, "notes": ["Our DFT code projects the states on free atoms' orbitals, made orthogonal by Löwdin's method, and our own script averages over energy, so counts and shares are approximate.", "A shell's centre is the mean energy of the middle 80% of its filled states, over all its element's atoms, and its marks are the means around their 10% and 90% points. Its count includes its share of the bonds, so a formally empty shell has one too.", "In our tests against measurement (in arXiv:1505.05245 and arXiv:2007.11150), r²SCAN put the d states of Zn and Cd 1.6 to 3.2 eV too high.", "Energies are from the Fermi level, and states are counted down to −12 eV, or −17 for Cd 4d. A shell may have gaps between its marks, so its centre is a mean and needn't be a level. Weight in a distant band can pull a mark far out, and the centre too.", "Densities of states are of both spins, and are converged to about 5%, except beside narrow peaks and in dips. Those at the Fermi level are averaged over about 0.1 eV, so beside a steep edge they take in its tail.", "The empty d shell of Ca is projected on for the shares, and not for the counts.", "The d shell of Ca is wide enough to take in part of the neighbours' states, so its weight at the Fermi level can be too high.", "These states are calculated without spin–orbit coupling, which would split Pt 5d."], "caution": "Some of these results are doubtful; see the notes after them.", "values": {"filled_shells": {"Pt 5d": {"electrons_per_atom": 9.4, "centre_eV": -3.08, "lower_mark_eV": -4.2, "upper_mark_eV": -1.9}, "Cd 4d": {"electrons_per_atom": 10.0, "centre_eV": -9.14, "lower_mark_eV": -9.3, "upper_mark_eV": -9.0}}, "states_at_the_fermi_level_per_eV_per_atom": 0.41, "mean_states_per_eV_per_atom_in_ranges_from_the_fermi_level": {"−1.5 to 0 eV": 0.33, "−0.3 to 0 eV": 0.37, "0 to 0.3 eV": 0.41, "0 to 1.5 eV": 0.48}, "shares_at_the_fermi_level_percent": {"Ca 3d": 31, "Pt 5d": 17, "Cd 4d": 1, "the rest": 51}, "states_at_the_fermi_level_per_eV_per_atom_of_its_element": {"Ca 3d": 0.32, "Pt 5d": 0.17, "Cd 4d": 0.011}}, "structure": {"cell": {"a": 4.442, "b": 5.88, "c": 8.524}, "sites": [["Ca", "4i", 0, 0, 0.2987], ["Pt", "4g", 0, 0.2745, 0], ["Cd", "2b", 0, 0.5, 0.5]], "relaxed_in": "r²SCAN", "starting_structure": "a calculated one from the Materials Project"}, "ground_state": {"method": "r²SCAN", "program": "our DFT code", "energy_above_hull_meV_per_atom": 0, "magnetic_order": "none"}, "notes_on_the_results": {"notes": ["Within 1.5 eV of the Fermi level the density of states, per eV and atom and averaged over about 0.1 eV, is highest (0.63) at +1.15 eV. Within 1.5 eV of the Fermi level it is lowest (0.26) at −0.80 eV.", "The rest of the states lies in shells that aren't named, such as most elements' outer s, or in no orbital, as between the atoms. At the Fermi level it is so large that the named shells are a poor description. Most metals' empty p shells aren't projected on, so their neighbours' counts and shares take in part of that weight."]}, "run_times": {"this_property": ["Our DFT code, r²SCAN single point with density of states, 2 runs (5 atoms, 10×10×10 k-mesh, 19×19×19 k-mesh for the density of states): 23 s each on 16 vCPUs (AMD EPYC).", "Of these, the runs added for the analysis of the shells (methods run: r²SCAN) used 6.1 vCPU-minutes.", "Of these, the runs added for the analysis of the Fermi level (methods run: r²SCAN) used 6.1 vCPU-minutes.", "A calculation may also rest on runs that weren't added for it."]}}